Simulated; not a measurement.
{"subject": "Diffusion of one V adatom on monolayer 1T-HfSe₂", "series": ["Adatoms on monolayer 1T-HfSe₂, in which the adatom changes", "V adatoms on free-standing monolayers, in which the monolayer changes"], "substrate": "The cell has Hf₁₆Se₃₂ and one adatom, in 15.02 × 15.02 Å at 60°, and is 18.6 Å high. The sheet is free-standing, with no atom held, and its unstrained r²SCAN+rVV10 lattice constant is 3.755 Å. The clean slab was relaxed in each semilocal method, also from one random shake, which found nothing lower by over 0.02 eV.", "method": {"r²SCAN+rVV10": "Plane-wave PAW in the DFT code, with a cutoff of 450 eV (the middle of a smooth one), 2 × 2 k-points centred on Γ, Gaussian smearing of 0.01 eV extrapolated to zero, and a dipole correction. Spin is collinear, with a free moment. Each site and saddle is converged to 0.03 eV/Å on DFT's own forces, and each saddle's DFT curvature along its path is negative or nearly zero, unless a doubt says otherwise. Forces had an SCF tolerance of 1e-6 eV an atom, which is looser than the default. Each energy had the default, and the program's search for lower electronic states.", "rev-vdW-DF2": "Converged in the same way at its own lattice constant (-0.1%), with a cutoff of 420 eV. Its points began at r²SCAN+rVV10's, and it had no search of its own for other sites or paths.", "PBEsol": "Converged in the same way at its own lattice constant (-1.2%), with a cutoff of 420 eV. Its points began at r²SCAN+rVV10's, and it had no search of its own for other sites or paths.", "HSE06+D3(BJ)": "Single points on r²SCAN+rVV10's structures, at 420 eV, with the search for lower electronic states. D3 has its published weights, under which its coefficients can jump along a path, so the barriers are HSE06's without it. Only each route's highest saddle was repeated.", "search": "The learned potential PET-OMat-S v1.0.0, corrected to this case's 16 r²SCAN+rVV10 points, proposed the structures. From 8 unlike places it found 2 sites and traced 2 paths between sites. Exchange with the surface's atoms isn't covered. Every energy here is DFT's, but which sites a saddle joins, and the stability of each point in other directions, rest on that corrected potential.", "left_out": "The energies have no zero-point or thermal part, and no spin–orbit coupling. The cell is neutral, and the surface has no defects but those named."}, "known_errors": ["Against 87 measured barriers on flat faces, mostly of metals, r²SCAN+rVV10's median error is 26% (0.08 eV), more often too high than too low, which misses our mark of 20%. Between cases that share an adatom or a substrate and differ by over 0.1 eV, it has the right order in 169 of 186 pairs, with a mean error of 47% of the mean difference. The measurements have errors too, and those of different laboratories sometimes differ severalfold. Only 9 of them aren't on metals (Ge(001), Si(001), TiO2(110), graphene), and there the median error is 31% (0.09 eV), or 26% in PBEsol.", "Against 26 measured adsorption energies of metal atoms, nearly all on metals, r²SCAN+rVV10's median error is 26% (0.53 eV; always guessing the measured median gives 15%), and it binds too strongly in 21. That misses our mark of 10%.", "A harder search from other starts, begun on another potential, was made for 10 random cases of this sort. It changed 1 of 8 barriers by over 0.03 eV (+0.03 eV), and 1 more had a value in only one of the searches. Rearranged structures are only met by chance, and it met one over 0.1 eV below the usual search's lowest in none of those cases. In one its lowest site was 0.4 eV (15%) higher.", "In 5 random cases on sheets, a wider cell changed barriers by a mean of 0.01 eV (2% of their mean size) and at most 0.02 eV, and adsorption energies by a mean of 0.03 eV (1% of their mean size) and at most 0.08 eV. In 1 case the larger cell gave no barrier."], "meanings": "An adsorption energy is from the clean slab and the free atom, and is negative where the atom binds. A barrier for hopping is the highest saddle on the lowest route that was found from the adatom's lowest site to a copy of it, less that site's energy. A structure counts as rearranged, and not as a site, if an atom of the slab has left its place, or if the adatom lies over 2 Å below where it would touch the slab from above (by covalent radii).", "doubts": ["Some of these results are doubtful; see the notes after them."], "energies_eV": {"barrier for hopping, in the easiest direction": {"r²SCAN+rVV10": 0.722, "rev-vdW-DF2": 0.931, "PBEsol": 1.05, "HSE06": 0.596}, "adsorption energy": {"r²SCAN+rVV10": -3.116, "rev-vdW-DF2": -3.613, "PBEsol": -4.198, "HSE06+D3(BJ)": -2.962}}, "agreement_between_methods": ["The barrier for hopping spans 0.454 eV among these 4 methods, or 55% of their mean size.", "The adsorption energy spans 1.236 eV among these 4 methods, or 36% of their mean size.", "They agree on the sign of each energy that more than one of them gives."], "rates_per_second": {"about": "At 25, 100, 250 and 400 °C, for crossing one copy of that saddle from the site that its barrier counts from, by transition-state theory with no tunnelling or recrossing. Every method takes r²SCAN+rVV10's prefactors, which treat the adatom alone, on a held slab, as a quantum harmonic oscillator. The prefactors haven't been checked against measurements, and an error of 0.1 eV in a barrier changes a rate 49-fold at 25 °C and 5.6-fold at 400 °C.", "hopping, in the easiest direction": {"prefactor": "5.3e12, 5.2e12, 5.2e12, 5.1e12 (from vibrations of 4.1, 6.7 and 7.1 THz at the site, and 5.1 and 7.5 THz across the saddle)", "r²SCAN+rVV10": "3.3e0, 9.2e2, 5.7e5, 2.0e7", "rev-vdW-DF2": "9.7e-4, 1.4e0, 5.5e3, 5.5e5", "PBEsol": "9.4e-6, 3.4e-2, 4.0e2, 7.1e4", "HSE06": "4.4e2, 4.6e4, 9.4e6, 1.8e8", "fastest_over_slowest": "4.7e7, 1.4e6, 2.4e4, 2.5e3"}}, "routes_in_r²SCAN+rVV10": {"barrier for hopping, in the easiest direction": "Routes of this height span the whole plane. On the corrected potential one of them has 2 moves, of 2.2 and 2.2 Å, and advances by (-1.9, -3.2) Å."}, "sites_and_saddles_in_r²SCAN+rVV10": {"lowest site": {"place": "the site above a chalcogen of the lower plane", "nearest_neighbours_A": "3 Se at 2.43, 1 Hf at 3.17, 2 Hf at 3.24", "height_over_the_clean_slab's_outermost_atom_A": 0.82, "most_displaced_atom_of_the_slab": "Se, by 0.17 Å", "adatom's_Bader_charge_e": 1.02, "adatom's_Hirshfeld_moment_muB": 2.83, "cell's_moment_muB": 3.0, "atoms_around_the_adatom_A": "V 0.00 0.00 0.00; Se 2.02 -1.11 -0.75; Se -2.02 -1.11 -0.75; Se 0.00 2.31 -0.76; Hf 0.00 -2.13 -2.34; Hf 1.90 1.13 -2.36; Hf -1.90 1.13 -2.36; Se 0.00 0.04 -3.88"}, "saddle of the hop": {"energy_over_the_lowest_site_eV": 0.722, "place": "1.0 Å from the site above Hf", "nearest_neighbours_A": "2 Se at 2.42, 1 Hf at 2.96", "height_over_the_clean_slab's_outermost_atom_A": 1.11, "most_displaced_atom_of_the_slab": "Se, by 0.24 Å", "adatom's_Bader_charge_e": 0.98, "adatom's_Hirshfeld_moment_muB": 3.17, "cell's_moment_muB": 3.0, "adatom's_rough_share_of_the_motion_along_the_path": 0.91, "atoms_around_the_adatom_A": "V 0.00 0.00 0.00; Se -2.11 0.04 -1.17; Se 2.11 0.04 -1.17; Hf 0.00 -1.03 -2.78; Se 0.00 -3.04 -1.03; Se 0.00 3.14 -1.03; Hf 1.91 2.24 -2.72; Hf -1.91 2.24 -2.72"}, "other site 1": {"energy_over_the_lowest_site_eV": 0.145, "place": "the site above Hf", "nearest_neighbours_A": "3 Se at 2.46, 1 Hf at 2.93", "height_over_the_clean_slab's_outermost_atom_A": 1.13, "most_displaced_atom_of_the_slab": "Hf, by 0.24 Å", "adatom's_Bader_charge_e": 1.14, "adatom's_Hirshfeld_moment_muB": 2.61, "cell's_moment_muB": 2.0, "atoms_around_the_adatom_A": "V 0.00 0.00 0.00; Se 1.88 1.08 -1.16; Se -1.88 1.08 -1.16; Se 0.00 -2.17 -1.16; Hf 0.00 0.00 -2.93; Se 0.00 4.32 -1.12; Se 3.74 -2.16 -1.12; Se -3.74 -2.16 -1.12"}}, "clean_surface": {"band_edges_on_a_Γ_centred_3x3_mesh_from_the_vacuum_eV": {"r²SCAN+rVV10": [-5.9, -4.94], "HSE06+D3(BJ)": [-6.1, -4.78]}, "the_same_at_the_k_points_of_the_adatom's_runs,_which_can_miss_the_edges": {"r²SCAN+rVV10": [-5.9, -4.95], "HSE06+D3(BJ)": [-6.1, -4.78]}}, "free_atom": {"moment_muB": {"r²SCAN+rVV10": 5.0, "rev-vdW-DF2": 5.0, "PBEsol": 5.0, "HSE06+D3(BJ)": 5.0}, "has_fractional_occupations_in": ["rev-vdW-DF2", "PBEsol"], "note": "Each is that method's lowest state, while the real atom has 3 unpaired electrons (by ASE's table)."}, "notes_on_the_results": {"doubts": ["In r²SCAN+rVV10 the lowest site, saddle of the hop and other site 1 have partly filled or nearly touching levels, so the energy and moment there may depend on the cell and the k-mesh, and no polaron was sought.", "For the lowest site and saddle of the hop, the program warned in HSE06+D3(BJ) of excitonic instability.", "In HSE06+D3(BJ) the lowest site and saddle of the hop have partly filled or nearly touching levels, so the energy and moment there may depend on the cell and the k-mesh, and no polaron was sought."]}, "run_times": ["r²SCAN+rVV10 scan of a sheet's lattice constant in the DFT code (3 atoms): 20 s on 8 vCPUs (AMD EPYC).", "r²SCAN+rVV10 relaxation of a clean slab (48 atoms): 264 s on 16 vCPUs (AMD EPYC).", "search for sites and paths on the learned potential PET-OMat-S v1.0.0 (49 atoms): 67 s on 8 vCPUs (AMD EPYC).", "r²SCAN+rVV10 single points that steer the search in the DFT code, 3 runs (49 atoms): 20 to 28 s each on one H100.", "search for sites and paths on the learned potential PET-OMat-S v1.0.0, corrected to the DFT points so far, 2 runs (49 atoms): 95 to 113 s each on 8 vCPUs (AMD EPYC).", "r²SCAN+rVV10 points that settle a minimum, and its search for lower states, in the DFT code, 2 runs (49 atoms): 49 to 136 s each on one H100.", "r²SCAN+rVV10 points that settle a saddle, and its search for lower states, in the DFT code (49 atoms): 56 s on one H100.", "r²SCAN+rVV10 single point of a clean slab, with the search for lower states, in the DFT code (48 atoms): 236 s on 16 vCPUs (AMD EPYC).", "r²SCAN+rVV10 states of a free atom in the DFT code (1 atoms): 68 s on 8 vCPUs (AMD EPYC).", "r²SCAN+rVV10 single point of a clean slab, for its band edges, in the DFT code (48 atoms): 9 s on one H200.", "r²SCAN+rVV10 single points for the adatom's vibrations in the DFT code, 2 runs (49 atoms): 30 to 42 s each on one H100.", "rev-vdW-DF2 scan of a sheet's lattice constant in the DFT code (3 atoms): 25 s on 8 vCPUs (AMD EPYC).", "rev-vdW-DF2 relaxation of a clean slab, 2 runs (48 atoms): 17 to 152 s each on 16 vCPUs (AMD EPYC).", "rev-vdW-DF2 single point of a clean slab, with the search for lower states, in the DFT code (48 atoms): 123 s on 16 vCPUs (AMD EPYC).", "rev-vdW-DF2 states of a free atom in the DFT code (1 atoms): 48 s on 8 vCPUs (AMD EPYC).", "rev-vdW-DF2 points that settle a minimum, and its search for lower states, in the DFT code, 2 runs (49 atoms): 32 to 56 s each on one H100.", "rev-vdW-DF2 points that settle a saddle, and its search for lower states, in the DFT code (49 atoms): 38 s on one H100.", "PBEsol scan of a sheet's lattice constant in the DFT code (3 atoms): 18 s on 8 vCPUs (AMD EPYC).", "PBEsol relaxation of a clean slab, 2 runs (48 atoms): 10 to 121 s each on 16 vCPUs (AMD EPYC).", "PBEsol single point of a clean slab, with the search for lower states, in the DFT code (48 atoms): 105 s on 16 vCPUs (AMD EPYC).", "PBEsol states of a free atom in the DFT code (1 atoms): 22 s on 8 vCPUs (AMD EPYC).", "PBEsol points that settle a minimum, and its search for lower states, in the DFT code, 2 runs (49 atoms): 35 to 56 s each on one H100.", "PBEsol points that settle a saddle, and its search for lower states, in the DFT code (49 atoms): 51 s on one H100.", "HSE06+D3(BJ) single point of a clean slab, with the search for lower states, in the DFT code (48 atoms): 45 s on one H200.", "HSE06+D3(BJ) states of a free atom in the DFT code (1 atoms): 238 s on 8 vCPUs (Intel Xeon).", "HSE06+D3(BJ) single point of a clean slab, for its band edges, in the DFT code (48 atoms): 15 s on one H200.", "HSE06+D3(BJ) single points, with the search for lower states, in the DFT code (49 atoms): 123 s on one H100."]}